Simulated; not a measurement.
{"formula": "LaGd3O4Br4", "space_group": "Amm2", "property": "band gap", "method": {"name": "HSE06, without phonons or spin–orbit coupling", "program": "dft", "known_error": "In our tests on crystals other than halides to which it gave 4 to 6 eV, HSE06 missed 14 measured band gaps by 0.4 eV on average, nearly always too narrow, and 28 edges of absorption by as much, either way."}, "notes": ["Whether the gap is direct is judged in the zone of the magnetic cell, which is twice as large as the crystal's primitive cell and folds its bands.", "HSE06 with spin–orbit coupling isn't set up here for magnets.", "The remaining notes are on the crystal's structure and ground state.", "r²SCAN+rVV10 can choose the wrong magnetic order, or give one to a crystal that really has none."], "caution": "The crystal's structure or ground state is in some doubt; see the notes after the results.", "structure": {"cell": {"a": 3.943, "b": 7.895, "c": 15.816}, "sites": [["La", "2a", 0, 0, 0], ["Gd", "2a", 0, 0, 0.4882], ["Gd", "4e", 0.5, 0.2488, 0.846], ["O", "2b", 0.5, 0, 0.416], ["O", "2b", 0.5, 0, 0.919], ["O", "4d", 0, 0.2468, 0.4174], ["Br", "2a", 0, 0, 0.2432], ["Br", "2a", 0, 0, 0.7488], ["Br", "4e", 0.5, 0.2356, 0.5927]], "relaxed_in": "r²SCAN+rVV10", "starting_structure": "a calculated one from the Materials Project"}, "values": {"band_gap_eV": 5.55, "gap_type": "direct", "least_direct_gap_eV": 5.55, "band_gap_with_spin_orbit_eV": null}, "ground_state": {"method": "r²SCAN+rVV10", "program": "dft", "energy_above_hull_meV_per_atom": 8, "band_gap_eV": 4.24, "magnetic_order": "antiferromagnetic", "kind_of_order_is_decided_in_this_method": false}, "notes_on_the_results": {"notes": ["The remaining notes are on the crystal's structure and ground state.", "The magnetic order is undecided, since the lowest states are too close to rank with confidence.", "The gap depends on the order: in r²SCAN+rVV10 and on the same k-points, another state, with a net moment of 7.0 μB per formula unit, has a gap that is 0.07 eV narrower."]}, "run_times": {"this_property": ["HSE06 single point with band energies (24 atoms, 18 k-points, bands at 7 k-points, spin-polarised): 3.2 min on 16 vCPUs (Intel Xeon)."]}}